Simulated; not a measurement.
{"formula": "Ba3In2O6", "space_group": "I4/mmm", "property": "point defect", "of": {"defect": "Ba vacancy", "site": ["Ba", "4e", 0, 0, 0.1831]}, "method": {"name": "r²SCAN supercell at one k-point, searched from several starting structures in PBEsol, corrected for its size, and set against HSE06's band edges", "program": "VASP 6.6.1, with our DFT code for the band edges and the permittivity, and pydefect 0.10.1 for the correction", "known_error": "This sort of defect wasn't checked systematically, but donors' levels deeper than 0.1 eV were 0.4 eV from measured ones on average, and anion vacancies' 0.6 eV, and localised holes were up to 0.8 eV too deep; formation energies were 0.5 eV off for Schottky and Frenkel pairs, nearly all in halides, and a like calculation of neutral oxygen vacancies was 0.8 eV off."}, "notes": ["At a charge of 0 or above, the vacancy's holes can bond the anions around it in many ways. So further starting structures brought those anions together, or moved one towards the empty site. The most promising new structures, if any, were also relaxed in r²SCAN, and count where it finds them clearly lower. A still lower one isn't ruled out.", "O₂ is taken as no richer than at 1000 K and 1 bar, and all else is at 0 K.", "Only the nearest neighbours are listed, so longer bonds may be left out.", "The remaining notes are on the crystal's structure and ground state.", "The gap of an oxide of Zn, Cd, In or tetravalent Sn in r²SCAN is often half the real one."], "caution": "Some of these results are doubtful; see the notes after them.", "structure": {"cell": {"a": 4.203, "c": 21.653}, "sites": [["Ba", "2a", 0, 0, 0], ["Ba", "4e", 0, 0, 0.1831], ["In", "4e", 0, 0, 0.3977], ["O", "4e", 0, 0, 0.3016], ["O", "8g", 0, 0.5, 0.084]], "relaxed_in": "r²SCAN", "starting_structure": "a measured one from the Crystallography Open Database"}, "values": {"host_band_gap_eV": 2.1, "stable_charges": [0, -1, -2], "further_charges_may_be_stable": true, "transition_levels": [{"charges": "0/-1", "above_valence_band_eV": null, "below_conduction_band_eV": null}, {"charges": "-1/-2", "above_valence_band_eV": 0.6, "below_conduction_band_eV": 1.49, "kind": "hole localised at the defect"}], "formation_energy_with_fermi_level_at_valence_band_top_eV": {"0": null, "-1": 4.25, "-2": 4.85}, "formation_energy_with_fermi_level_in_mid_gap_eV": 2.75, "growth_for_these_energies": {"favours_the_defect": "most", "chemical_potentials_from_elements_at_0_K_eV": {"Ba": -4.58}, "in_equilibrium_with": ["O₂ gas at 1000 K and 1 bar", "solid BaIn₂O₄ from OQMD"]}, "opposite_growth": {"chemical_potentials_from_elements_at_0_K_eV": {"Ba": -2.24}, "in_equilibrium_with": ["solid BaO from the Materials Project", "solid BaIn₄ from the Materials Project"], "adds_to_formation_energy_eV": 2.34}, "unpaired_electrons": {"-1": 1, "-2": 0}, "capture_of_a_carrier": {"charge_before": -1, "captures": "electron", "zero_phonon_line_eV": 1.49, "relaxation_energy_eV": 0.78, "mean_phonon_energy_meV": 41, "huang_rhys_factor": 19.1, "classical_barrier_to_nonradiative_capture_eV": 0.16, "emission_peak_if_radiative_eV": 0.71, "emission_width_at_300_K_eV": 0.52}}, "ground_state": {"method": "r²SCAN", "program": "our DFT code", "energy_above_hull_meV_per_atom": 0, "magnetic_order": "none"}, "notes_on_the_results": {"notes": ["Charges from +2 to −2 were calculated, in a supercell of 99 atoms whose images lie 12.6 Å apart. There, at one mean-value k-point, away from Γ, VASP relaxed 27 defect structures with PBEsol, and then, with r²SCAN, the best at each charge that the defect held. A relaxation stops, often at its first step in the second functional, once it is predicted to gain under 4 meV more in the first or 8 meV in the second, and that gain is counted. One that runs out of steps may have up to 50 meV left. The size correction (after Kumagai and Oba) uses a static permittivity of 17 to 25 by axis. Of two sites it is on the one that is lowest at a charge of −2, by 0.75 eV in PBEsol. Its other charges were started only there, and on another site its levels may differ.", "Aligned by the mean electrostatic potential, HSE06's valence-band top lies 0.57 eV below r²SCAN's, and its conduction-band bottom 0.19 eV above r²SCAN's, whose gap is 1.33 eV with the supercell's settings. Unless it is said below, a deep level stays put while those edges move, so its depth changes by that edge's shift.", "The level (0/−1) isn't given: a further hole may well be held like the one before it, but this method can't show how deeply. At the level (−1/−2) the hole is localised on a single O (one with 3 Ba and 2 In neighbours). Its energy is taken from the orbital that it empties, in the distorted cell with that orbital filled, since r²SCAN would spread it out, and moves with the valence-band top from r²SCAN to HSE06. It isn't known whether the defect can turn positive.", "At a charge of −2, its 9 nearest O (at first 2.57 to 3.00 Å away) move about 0.2 Å outwards. At a charge of −1 the defect has the localised hole. 63% of its orbital is on one O, with 17% in all on two more O nearby. The first O's 2 bonds to In, of 2.12 Å, lengthen by 0.08 Å, and its 3 bonds to Ba, of 2.67 to 3.00 Å, lengthen by between 0.00 and 0.15 Å.", "At a charge of 0 it or the atoms near it can rearrange, but the best such structure that was found misses being stable by 0.64 eV where it comes nearest: one O atom nearby moves 1.0 Å, and then has 1 O at 1.59 Å, while one other O atom moves 0.5 Å away from the site.", "At a charge of −1 the defect can capture an electron from the conduction-band bottom, which frees 1.49 eV. The atoms then move, by 3.0 amu^½ Å in mass-weighted distance, and give 0.78 eV to phonons, so the emission peaks at 0.71 eV. Of that relaxation, 0.28 eV is the correction for the cell's size, mostly for the ions' polarisation beyond it. The motion and its forces are only those within the cell. By the forces that set off that motion, the phonons' mean energy is 41 meV, and so the Huang–Rhys factor is 19. That makes the band 0.42 eV wide at half its height in the cold, and 0.52 eV at 300 K. The two states' parabolas cross 0.16 eV up, which is the classical barrier to capture without light. Any error in HSE06's gap passes into these energies. Stiff modes rule the phonons' mean energy, so the Huang–Rhys factor is a lower bound. In our tests in GaN, this method's emission peaks were 0.15 to 0.9 eV too low.", "With the Fermi level at the valence-band top, In on Ba's site and a distant vacancy of In together cost 1.7 eV less, so there this vacancy may turn into such a pair. By this method a hole also traps itself in the perfect crystal, by 0.18 eV, so no more than the rest of its depth binds it to the defect.", "These numbers aren't settled, and are only for information. With the Fermi level at the valence-band top, the formation energy came out at 4.22 eV or less at a charge of 0. A bound isn't a run's energy, but that of the next charge with a weakly bound carrier added.", "With the Fermi level at the valence-band top, the formation energy is 5.05 eV at a charge of +2 and 6.03 eV at +1. By these runs those charges are never stable, and in a larger cell the defect may not keep them."]}, "run_times": {"this_property": ["Our DFT code, r²SCAN single point (11 atoms, 64 k-points): 6 s on 4 vCPUs (AMD EPYC).", "Our DFT code, HSE06 single point with band energies (11 atoms, 147 k-points, bands at 2 k-points): 84 s on 16 vCPUs (AMD EPYC).", "Our DFT code, r²SCAN single point with band energies (11 atoms, 147 k-points, bands at 4 k-points): 22 s on 4 vCPUs (Intel Xeon).", "Our DFT code, r²SCAN DFPT Γ-point phonons, permittivity and Born charges with their ground state (11 atoms, 100 k-points, further k-points of its own for the field's response): 35 s on 16 vCPUs (AMD EPYC).", "pydefect, finite-size charge corrections, 30 runs: 2 to 6 s each on 4 vCPUs, summing to 71 s.", "Its runs, timed or not, include those on the perfect crystal, and any on an element, but not those behind its hull of competing phases."]}}